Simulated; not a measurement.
{"material": "amorphous SiO₂/largely crystalline HfO₂ with an oxide layer of 50% Pb and 50% Ti", "family": "dipole layers between amorphous silica and largely crystalline hafnia", "design": {"dopant": "Ti", "codopant": "Pb", "share": 50}, "added_cations_1e14_per_cm2": {"Pb": 3.63, "Ti": 3.63}, "method": "Learned potentials made this structure. NEP89 quenched the two films, and PET-MAD relaxed them, and then, with every mass set to 25 u, melted the middle of the stack at 5000 K, held it at 3200 K for 4.5 ps, cooled it to 1400 K in 9 ps and then to 100 K, and relaxed it. r²SCAN at 500 eV (PAW, Γ point, dipole correction) then relaxed it for up to 12 steps, towards 0.12 eV/Å. Atoms tagged 0 stayed where the potentials put them, and those tagged 2 moved as one body. The undoped stacks' and crystalline oxides' values were calculated beforehand in the DFT code, with the same PAW files. A threshold shift is the vacuum step of a blank, which is the same stack with a layer of HfO₂, less this stack's.", "check_against_measurements": "This method missed its check: for six elements, differences between mean shifts were 0.32 V off, where 0.25 was allowed and predicting no change gives 0.44. That supports a large change's direction, and not its size. The other quantities are unchecked. No measured shift was compared for Pb. Measured with Ti alone, in other stacks: about +0.25 V for 1 nm of its oxide (Maeng et al., Applied Physics Letters 96, 082905, 2010).", "limits": "There is no silicon channel, gate metal or fixed charge, and the layer was put at the interface by hand. The potentials have no explicit long-range electrostatics. PET-MAD's energies favour large dipoles more than r²SCAN's do, so it probably exaggerates differences between layers. The slab's free faces can set its gap. The melt's height is fixed by an assumed volume for each oxide, which the added thickness mostly repeats.", "note": "This is one small glass. Its step scatters from glass to glass by 0.6 to 1.2 V, depending on the layer, so only the mean of many is a prediction. A state's shares are as the DFT code divides it among the atoms, and another division would give other shares.", "zero_of_the_shifts": "The blank only adds HfO₂ to HfO₂, which should shift nothing, yet its vacuum step lies 0.26 ± 0.05 V from that of the stack with no layer, for an unknown cause. So the zero of these shifts is unsure by about that much, and those from the blank were mostly more negative than the measured ones.", "threshold_shift_of_all_cells_V": {"mean": -0.456, "standard_error": 0.061, "cells": 127, "mean_from_the_stack_with_no_layer": -0.196}, "r2SCAN": {"vacuum_step_hafnia_less_silica_eV": -0.6, "slab_gap_eV": 3.135, "highest_filled_state_shares": {"O": 0.74, "Si": 0.01, "Hf": 0.02, "Ti": 0.04, "Pb": 0.2}, "lowest_empty_state_shares": {"O": 0.2, "Si": 0.0, "Hf": 0.03, "Ti": 0.74, "Pb": 0.03}, "threshold_shift_V": -1.255, "largest_force_left_eV_per_angstrom": 0.112, "dopants": {"Pb": {"effective_coordination_number": 3.58, "oxygen_bond_angstrom": 2.367, "share_of_its_oxygens_on_Si": 0.29, "share_of_its_oxygens_on_Hf": 0.64}, "Ti": {"effective_coordination_number": 4.87, "oxygen_bond_angstrom": 1.918, "share_of_its_oxygens_on_Si": 0.21, "share_of_its_oxygens_on_Hf": 0.63}}, "Si_O_Si_bridges": 44, "oxygens_on_one_Si": 8, "O_O_bonds": 0}, "structure_from_the_learned_potentials": {"cell_angstrom": [10.5, 10.5, 29.0], "elements": "O O O O O O O O O O Si O O Si O Si O Si Si Si O O Si O Si Si O O O O O O O O O Si Si Si Si O O O O Si Si Si Si O O O O O O Si O Si Si Si O Si Si O O O Si O O O O O O O Hf O O Hf O O O Hf Hf O Hf O Hf Hf Hf Hf O Hf O O Hf O O O Hf Hf Hf O O O O O O O O O O O O Hf Hf O Hf Hf O O O Hf O O Hf O O O O O Hf O O O O O O Hf O O Hf O O O O Hf O O Ti Pb Pb O Ti Ti O O O Pb O Pb Ti O O O O O", "tags": "00000010100110011001011100111000000101111111001101010010101110101011111111121122221111221121212211222221111222121122121111112121212212212211222211111111111111111111", "positions_angstrom": [[5.554, 1.892, 6.109], [6.562, 4.452, 5.601], [10.26, 9.547, 7.546], [0.335, 1.472, 8.665], [4.855, 10.169, 7.473], [3.696, 0.195, 5.133], [8.736, 2.624, 11.689], [0.95, 10.071, 5.219], [0.694, 6.863, 10.116], [6.982, 8.707, 7.574], [5.445, 3.518, 6.403], [9.814, 2.12, 13.971], [1.062, 8.376, 12.085], [2.313, 3.588, 6.037], [0.058, 5.784, 7.812], [3.499, 6.911, 9.2], [4.593, 8.902, 12.33], [0.138, 5.9, 6.197], [1.889, 1.726, 8.269], [9.937, 1.508, 15.499], [4.656, 7.613, 8.378], [2.381, 6.25, 8.246], [4.422, 7.42, 12.975], [8.136, 4.046, 9.684], [2.177, 0.62, 5.593], [10.296, 10.442, 8.875], [3.785, 5.556, 10.062], [0.714, 2.116, 11.609], [7.155, 9.828, 11.799], [8.821, 9.131, 5.516], [3.919, 3.954, 5.945], [5.776, 3.847, 7.993], [0.394, 7.495, 5.848], [2.238, 0.575, 7.201], [6.264, 9.827, 5.333], [5.567, 9.904, 11.432], [7.304, 8.705, 5.961], [1.665, 3.031, 10.692], [1.047, 5.693, 9.037], [9.762, 5.257, 11.742], [8.902, 10.389, 9.723], [6.316, 5.678, 10.026], [2.928, 8.109, 10.129], [3.549, 5.034, 11.565], [7.601, 5.665, 6.043], [6.919, 4.729, 8.797], [8.668, 9.701, 11.218], [3.913, 7.436, 14.506], [7.612, 5.646, 7.665], [5.868, 6.746, 12.554], [9.173, 5.46, 5.596], [9.533, 0.149, 12.26], [2.057, 3.175, 7.584], [10.387, 9.056, 6.004], [0.91, 9.671, 9.782], [5.102, 0.3, 5.989], [6.174, 5.454, 11.636], [5.566, 8.991, 8.339], [3.288, 6.394, 12.371], [1.369, 8.32, 10.52], [8.651, 4.196, 11.253], [7.103, 7.134, 5.506], [0.753, 6.715, 13.869], [1.957, 2.213, 5.17], [9.874, 1.72, 12.413], [1.336, 4.87, 5.687], [5.59, 9.489, 9.861], [7.414, 4.654, 12.225], [2.53, 3.839, 11.792], [1.018, 4.24, 9.781], [2.547, 2.024, 9.738], [9.119, 8.175, 11.244], [5.02, 3.285, 17.639], [4.949, 6.985, 20.135], [8.386, 4.438, 20.012], [1.402, 7.227, 22.335], [3.198, 2.308, 18.116], [1.594, 7.673, 16.396], [8.401, 5.862, 23.811], [10.152, 4.562, 23.44], [4.904, 1.978, 22.338], [4.904, 5.859, 23.807], [10.172, 5.559, 19.714], [8.348, 1.681, 20.202], [1.292, 3.16, 17.839], [6.706, 0.734, 16.461], [6.65, 9.811, 23.437], [6.654, 4.566, 23.438], [8.524, 1.79, 16.344], [6.48, 0.404, 19.755], [6.65, 8.338, 22.045], [3.095, 6.94, 18.33], [1.401, 1.976, 22.339], [1.358, 6.993, 20.206], [1.4, 8.667, 23.86], [8.399, 0.609, 23.814], [3.312, 6.432, 16.322], [10.218, 0.376, 19.746], [10.149, 9.813, 23.438], [3.152, 3.088, 22.054], [10.152, 3.088, 22.052], [8.398, 8.668, 23.857], [4.905, 3.418, 23.864], [1.463, 1.713, 20.217], [6.006, 9.919, 17.849], [4.799, 4.503, 19.378], [6.902, 4.391, 17.906], [4.898, 0.609, 23.81], [10.152, 8.338, 22.048], [3.151, 8.34, 22.048], [1.487, 9.753, 19.959], [8.401, 7.226, 22.333], [3.191, 5.621, 19.832], [8.32, 8.473, 16.592], [4.9, 7.227, 22.333], [3.153, 4.562, 23.44], [9.963, 4.312, 18.007], [1.402, 5.858, 23.808], [4.94, 7.595, 16.857], [6.676, 5.66, 19.666], [8.198, 9.664, 19.629], [1.54, 4.489, 19.53], [1.385, 8.298, 18.53], [5.4, 2.058, 15.952], [8.402, 3.419, 23.864], [3.175, 9.539, 18.144], [10.149, 5.81, 21.852], [8.525, 6.99, 20.197], [8.402, 1.976, 22.34], [4.87, 1.692, 20.229], [1.401, 3.416, 23.867], [3.144, 0.56, 21.853], [8.96, 7.832, 13.83], [3.152, 5.811, 21.854], [10.147, 0.56, 21.854], [3.141, 0.615, 19.706], [4.901, 8.667, 23.861], [6.649, 0.561, 21.854], [8.45, 3.001, 18.567], [4.857, 9.662, 20.037], [1.398, 0.608, 23.812], [6.653, 5.811, 21.85], [6.654, 3.089, 22.05], [3.15, 9.814, 23.438], [5.089, 0.9, 11.77], [10.158, 6.973, 18.25], [10.11, 7.035, 12.48], [6.143, 2.147, 13.147], [1.71, 8.822, 14.375], [4.609, 4.846, 16.453], [8.623, 8.214, 18.549], [8.632, 9.186, 14.973], [7.011, 7.105, 18.31], [10.194, 1.864, 18.445], [10.207, 9.442, 18.246], [6.669, 6.28, 16.239], [6.652, 1.883, 18.26], [10.471, 5.897, 15.972], [4.694, 8.533, 18.498], [7.169, 10.288, 14.748], [0.724, 2.222, 16.125], [10.054, 10.371, 15.263], [4.98, 4.375, 11.984], [1.896, 4.866, 16.693]]}, "structure_after_r2SCAN": {"cell_angstrom": [10.5, 10.5, 29.0], "elements": "O O O O O O O O O O Si O O Si O Si O Si Si Si O O Si O Si Si O O O O O O O O O Si Si Si Si O O O O Si Si Si Si O O O O O O Si O Si Si Si O Si Si O O O Si O O O O O O O Hf O O Hf O O O Hf Hf O Hf O Hf Hf Hf Hf O Hf O O Hf O O O Hf Hf Hf O O O O O O O O O O O O Hf Hf O Hf Hf O O O Hf O O Hf O O O O O Hf O O O O O O Hf O O Hf O O O O Hf O O Ti Pb Pb O Ti Ti O O O Pb O Pb Ti O O O O O", "tags": "00000010100110011001011100111000000101111111001101010010101110101011111111121122221111221121212211222221111222121122121111112121212212212211222211111111111111111111", "positions_angstrom": [[5.554, 1.892, 6.109], [6.562, 4.452, 5.601], [10.26, 9.547, 7.546], [0.335, 1.472, 8.665], [4.855, 10.169, 7.473], [3.696, 0.195, 5.133], [8.892, 2.579, 11.637], [0.95, 10.071, 5.219], [0.742, 6.872, 10.12], [6.982, 8.707, 7.574], [5.445, 3.518, 6.403], [10.098, 2.119, 13.915], [1.108, 8.443, 12.066], [2.313, 3.588, 6.037], [0.058, 5.784, 7.812], [3.503, 6.916, 9.203], [4.75, 8.869, 12.316], [0.138, 5.9, 6.197], [1.889, 1.726, 8.269], [10.379, 1.487, 15.412], [4.656, 7.613, 8.378], [2.391, 6.261, 8.236], [4.664, 7.391, 12.954], [8.14, 3.994, 9.644], [2.177, 0.62, 5.593], [10.296, 10.442, 8.875], [3.804, 5.566, 10.057], [0.859, 2.054, 11.543], [7.237, 9.864, 11.792], [8.821, 9.131, 5.516], [3.919, 3.954, 5.945], [5.776, 3.847, 7.993], [0.394, 7.495, 5.848], [2.238, 0.575, 7.201], [6.264, 9.827, 5.333], [5.654, 9.92, 11.418], [7.304, 8.705, 5.961], [1.754, 3.054, 10.666], [1.064, 5.699, 9.03], [9.789, 5.241, 11.662], [8.916, 10.396, 9.724], [6.355, 5.66, 10.034], [2.957, 8.128, 10.123], [3.614, 5.063, 11.572], [7.601, 5.665, 6.043], [6.919, 4.729, 8.797], [8.743, 9.694, 11.217], [4.284, 7.375, 14.509], [7.612, 5.646, 7.665], [6.082, 6.703, 12.527], [9.173, 5.46, 5.596], [9.634, 0.131, 12.25], [2.057, 3.175, 7.584], [10.387, 9.056, 6.004], [0.94, 9.686, 9.75], [5.102, 0.3, 5.989], [6.267, 5.376, 11.634], [5.566, 8.991, 8.339], [3.454, 6.44, 12.385], [1.401, 8.348, 10.507], [8.721, 4.141, 11.195], [7.103, 7.134, 5.506], [0.942, 6.671, 13.738], [1.957, 2.213, 5.17], [10.033, 1.692, 12.369], [1.336, 4.87, 5.687], [5.649, 9.503, 9.851], [7.468, 4.498, 12.19], [2.558, 3.898, 11.786], [1.054, 4.239, 9.76], [2.617, 2.042, 9.698], [9.19, 8.171, 11.212], [5.542, 3.272, 17.588], [5.486, 6.991, 20.027], [8.921, 4.452, 19.929], [1.949, 7.246, 22.245], [3.715, 2.3, 18.024], [2.066, 7.631, 16.321], [8.949, 5.881, 23.72], [10.699, 4.582, 23.349], [5.452, 1.997, 22.248], [5.452, 5.878, 23.717], [10.705, 5.556, 19.633], [8.887, 1.693, 20.114], [1.807, 3.124, 17.738], [7.188, 0.718, 16.428], [7.197, 9.83, 23.347], [7.202, 4.585, 23.348], [9.013, 1.755, 16.322], [7.006, 0.397, 19.689], [7.198, 8.358, 21.955], [3.592, 6.91, 18.264], [1.948, 1.996, 22.249], [1.888, 6.99, 20.122], [1.948, 8.686, 23.77], [8.947, 0.628, 23.724], [3.797, 6.385, 16.287], [10.739, 0.366, 19.665], [10.697, 9.832, 23.348], [3.7, 3.107, 21.963], [10.7, 3.108, 21.961], [8.946, 8.687, 23.767], [5.453, 3.438, 23.774], [2.01, 1.722, 20.12], [6.532, 9.893, 17.801], [5.331, 4.5, 19.317], [7.427, 4.375, 17.829], [5.446, 0.628, 23.719], [10.699, 8.357, 21.958], [3.699, 8.359, 21.957], [2.007, 9.755, 19.876], [8.949, 7.246, 22.242], [3.711, 5.597, 19.763], [8.781, 8.546, 16.532], [5.448, 7.246, 22.243], [3.7, 4.582, 23.35], [10.489, 4.292, 17.927], [1.95, 5.877, 23.718], [5.452, 7.567, 16.816], [7.207, 5.646, 19.574], [8.742, 9.683, 19.563], [2.073, 4.483, 19.417], [1.913, 8.287, 18.453], [5.88, 2.025, 15.896], [8.95, 3.439, 23.774], [3.702, 9.51, 18.092], [10.696, 5.829, 21.762], [9.077, 7.021, 20.114], [8.949, 1.995, 22.249], [5.403, 1.695, 20.125], [1.949, 3.435, 23.777], [3.692, 0.58, 21.763], [9.124, 7.786, 13.797], [3.699, 5.831, 21.763], [10.695, 0.579, 21.764], [3.662, 0.609, 19.626], [5.449, 8.686, 23.771], [7.196, 0.58, 21.763], [8.974, 2.992, 18.485], [5.393, 9.652, 19.979], [1.946, 0.627, 23.722], [7.201, 5.83, 21.76], [7.202, 3.108, 21.96], [3.698, 9.833, 23.348], [5.155, 0.892, 11.798], [10.674, 6.956, 18.16], [10.222, 7.017, 12.438], [6.371, 2.013, 13.184], [2.046, 8.753, 14.276], [5.105, 4.819, 16.414], [9.154, 8.22, 18.49], [9.008, 9.208, 14.889], [7.573, 7.073, 18.219], [10.733, 1.842, 18.36], [10.734, 9.421, 18.176], [7.183, 6.321, 16.126], [7.17, 1.876, 18.196], [10.923, 5.844, 15.939], [5.219, 8.498, 18.463], [7.573, 10.338, 14.676], [1.187, 2.197, 16.0], [10.492, 10.352, 15.126], [5.025, 4.374, 11.986], [2.378, 4.823, 16.587]]}, "run_times": ["melt and quench of 2 cells with the learned potential PET-MAD, 64 runs (164 atoms): 3,334 to 6,077 s each on 4 vCPUs (AMD EPYC).", "r²SCAN relaxation, 127 runs (164 atoms): 115 to 1,108 s each on 16 vCPUs (AMD EPYC, Intel Xeon).", "HSE06 single point, 4 runs (164 atoms): 477 to 693 s each on 16 vCPUs (AMD EPYC)."]}